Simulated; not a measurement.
{"formula": "Cr3Pt", "space_group": "Pm-3n", "property": "surface energy and work function", "of": {"face": "(1 1 1)", "termination": "half a plane of Pt, with 3 Cr at 0.70 Å beneath it as cut"}, "method": {"name": "r²SCAN on a slab", "program": "dft", "known_error": "In our r²SCAN tests on four faces of Fe and Ni, work functions were 0.25 to 1.0 eV too low, and Fe's mean surface energy matched measurement; other magnets' are untested."}, "notes": ["The slab was started in the crystal's magnetic order, and no other was tried at the face.", "The surface stress is rough: in our test on one face of a metal, it went from 0.8 to 1.9 N/m with the mesh and the thickness.", "The moments are sizes, for each element's outermost atoms, however deep those lie. Each is within a sphere whose radius is about 0.4 of its atom's shortest bond, so a change in that bond at the face changes the value by that alone.", "The cut leaves half of one plane on each side, and a face that ends in a whole plane can have very different values.", "The cut breaks 37.4 Cr–Cr (2.41 to 2.96 Å) and 29.9 Cr–Pt (2.68 to 2.71 Å) bonds per nm², for the two new faces together.", "The slab is bare and stoichiometric. A learned potential (PET-OMat) chose its cut and starting positions, from which r²SCAN relaxed it. A reconstruction may have been missed, and no other thickness was tried.", "The values leave out spin–orbit coupling.", "The remaining notes are on the crystal's structure and ground state.", "r²SCAN puts the magnetic metals Cr, Fe and Co too low in energy beside many of their compounds, so one that has been made can seem unstable, most of all where that element is among its competing phases.", "r²SCAN can give a metal moments that are too large, or that the real one lacks, and can choose the wrong order.", "r²SCAN's large moments on Cr made several metals' volumes over 5% too large in our tests."], "caution": "The crystal's structure or ground state is in some doubt; see the notes after the results.", "values": {"surface_energy_J_per_m2": 2.1, "work_function_eV": 4.07, "tensile_surface_stress_averaged_over_directions_N_per_m": 0.2, "outer_atoms_move_out_from_slab_middle_A": {"Pt": -0.11}, "moment_within_spheres_of_topmost_atoms_μB": {"Cr": 3.5}, "their_moment_within_spheres_in_the_crystal_μB": {"Cr": 2.64}}, "structure": {"cell": {"a": 4.815}, "sites": [["Cr", "6c", 0.25, 0, 0.5], ["Pt", "2a", 0, 0, 0]], "relaxed_in": "r²SCAN", "starting_structure": "a measured one from the Crystallography Open Database", "slab": {"atoms": 64, "thickness_A": 11.1, "surface_cell": {"a": 6.79, "b": 11.8, "gamma": 89.7}}}, "ground_state": {"method": "r²SCAN", "program": "dft", "energy_above_hull_meV_per_atom": 93, "magnetic_order": "antiferromagnetic"}, "notes_on_the_results": {"notes": ["Another cut of this face gives 2.11 J/m², as the mean of its two sides.", "The remaining notes are on the crystal's structure and ground state.", "Its volume ends 7% larger than in the measured structure from which it began, which is beyond the usual error.", "In its magnetic order, a distortion strains the crystal by up to 0.5% and shifts atoms by up to 0.02 Å, which is averaged out in the structure that is given."]}, "run_times": {"this_property": ["The learned potential PET-OMat, first guess at the structure, which DFT may not use (8 atoms): 7 s on 4 vCPUs (Intel Xeon).", "The learned potential PET-OMat, screening and relaxations of candidate slabs, 3 runs (at most 96 atoms): from 48 s (1 face) to 1.7 min (8 faces) on 16 vCPUs (Intel Xeon), summing to 3.5 min.", "r²SCAN relaxation in a fixed cell, 6 runs (spin-polarised, cell with vacuum): from 2.1 min (24 atoms, 48 k-points, 6 steps) to 7.2 min (64 atoms, 24 k-points, 6 steps) on 16 vCPUs (AMD EPYC), summing to 28 min.", "r²SCAN single point, 11 runs (spin-polarised): from 40 s (8 atoms, 1,536 k-points) to 4.2 min (48 atoms, 48 k-points, cell with vacuum) on 16 vCPUs (AMD EPYC), summing to 26 min.", "r²SCAN single point (64 atoms, 40 k-points, spin-polarised, cell with vacuum): 4.2 min on 32 vCPUs (AMD EPYC).", "Together these used 17 vCPU-hours.", "These runs were for 6 cuts of its faces together."]}}